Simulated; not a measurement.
{"what": "One Ar atom of 75 eV hits a free monolayer of h-BN, along the normal, as an ion from a plasma would", "aimed_at": "a point 0.1 Å from the middle of the widest gap between the top atoms", "series": "Other records change one of the energy, the projectile, the angle, the aim and the surface.", "method": "Born–Oppenheimer dynamics on r²SCAN forces from plane-wave PAW DFT in VASP, at a cutoff of 400 eV, with the PAW files B_GW, N_GW_new and Ar_GW, the Γ point, Gaussian smearing of 0.08 eV and no dipole correction. Our script moved the atoms by velocity Verlet, with a varying time step. The slab was relaxed in r²SCAN, to forces of 0.01 eV/Å, and starts at rest, with no thermal or zero-point motion. The Ar arrives as a neutral atom with 75 eV far from the surface, and stands for an ion that has been neutralised on its way in. Atoms over 8.1 Å to the side of the first contact have a weak friction, which takes up what would have spread sideways, unless the projectile has touched them or they're off their sites. Spin-polarised states are tried as atoms come loose. They're also tried every 70 steps while a bond is broken. Up to 32 more trials come every four steps while a recoil of B, C, N, O, S, Se, Mo or W that has been torn from its bonds has no moment, or has come back with a high spin (when a lower one is tried), and up to 20 of them every ten steps while a bond is broken and there's no spin. A torn recoil counts as loose. If a trial's state is lower, and the atom or group that gains the moment is loose, that gets the difference back as motion, having been pulled back by too high a state. Otherwise the difference is lost. Whatever comes clear of the slab is taken out of the cell, and its energy is corrected for the rest of its way by calculating it and the slab apart. The run ends 60 fs after the last atom had 1 eV or was on its way out, or at a limit of time or steps. It goes on for up to 510 fs after the hardest collision while a halogen, or a projectile heavier than He, is driven in and most of the energy is potential, since it may then rebound. If a bond has changed, or the slab has gained or lost an atom, it's then relaxed with its back held, which is a sudden quench. Any fall to another spin state that VASP made by itself, between trials, counts in the total's error.", "surface": "The sheet has the bulk crystal's lattice, and hangs free. The cell is B₇₅N₇₅, over 406 Å², and 0.0 Å thick.", "known_errors": "This is one trajectory, and no yield or mean. The first collision changes smoothly with the aim and the energy, but what leaves and what damage stays can change wholly with a shift of a few tenths of an Å, as a real surface's vibrations would bring. The surface is undamaged, where one under a plasma is soon disordered. The electrons stay in their ground state, so an ion's neutralisation energy and any heating of the electrons are left out. Along the part of its path that lies no more than 1 Å outside the slab, Lindhard and Scharff's formula puts the projectile's loss to them at 2.1 eV (3% of its energy), which is only a rough guide for so slow an atom, and ignores the slab's gap, which should lessen it. The usual cells' sizes and frictions were tested with the learned potential NEP89 and a ZBL repulsion, on 780 impacts of Ar at 25 to 75 eV on 13 surfaces, against cells of about 800 to 1,500 atoms, which for the amorphous ones were wider but no deeper. The projectile's fate was the same in 97%, and the energy that it kept differed by a mean 0.4% of the impact's. Where either cell lost an atom off its top, both lost as many in about 70%. The counts of broken bonds differed by 28% of their mean. The sheet has no substrate, which would stiffen it, and could catch or send back what passes through. This sort of impact hasn't been checked against measurements.", "depths": "Depths count down from the host's top, which is the highest atom of its own elements in the slab at rest, outside any loose molecule, and are negative above that. Bonds are judged by distance.", "first_atoms_near_the_line_of_flight_in_r²SCAN": [{"atom": "N", "depth_Å": 0.0, "off_the_line_by_Å": 1.34, "bonded_to": "3 B", "its_shortest_bond_Å": 1.44, "Bader_charge_e": -2.22}, {"atom": "B", "depth_Å": 0.0, "off_the_line_by_Å": 1.38, "bonded_to": "3 N", "its_shortest_bond_Å": 1.44, "Bader_charge_e": 2.22}, {"atom": "B", "depth_Å": 0.0, "off_the_line_by_Å": 1.41, "bonded_to": "3 N", "its_shortest_bond_Å": 1.44, "Bader_charge_e": 2.21}, {"atom": "N", "depth_Å": 0.0, "off_the_line_by_Å": 1.48, "bonded_to": "3 B", "its_shortest_bond_Å": 1.44, "Bader_charge_e": -2.21}], "outcome_in_r²SCAN": "Nothing else leaves within 496 fs. No bond is left broken or new.", "the_trajectory_in_r²SCAN": {"fs": 496, "steps": 287, "its_closest_approaches_Å": {"B": 1.55, "N": 1.66}, "falls_to_a_lower_electronic_state": ["0.06 eV at 38 fs"], "what_came_clear": [{"what": "Ar", "through": "the back", "clear_after_fs": 63, "degrees_from_the_normal": 2, "turned_by_degrees": 2, "cost_of_the_rest_of_its_way_when_taken_out_eV": 0.03}], "greatest_kinetic_energy_of_one_of_the_slab's_atoms_eV": {"B": {"in_the_trajectory": 2.49, "from_a_head-on_collision_of_two_free_atoms": 50.28}, "N": {"in_the_trajectory": 6.46, "from_a_head-on_collision_of_two_free_atoms": 57.66}}, "some_steps": {"columns": ["fs", "the projectile's depth, Å", "its kinetic energy, eV", "its nearest atom, Å", "the slab's kinetic energy, eV", "the potential energy, eV"], "rows": [[0.7, -3.22, 75.02, "N 3.49", 0.0, -0.02], [4.1, -2.57, 74.67, "N 2.90", 0.0, 0.32], [7.5, -1.92, 72.11, "N 2.35", 0.02, 2.83], [11.0, -1.3, 61.89, "N 1.90", 0.54, 12.53], [13.9, -0.82, 47.55, "B 1.66", 3.41, 24.04], [15.5, -0.59, 40.32, "B 1.59", 6.43, 28.24], [21.0, 0.08, 25.88, "B 1.59", 17.22, 31.86], [27.8, 0.81, 22.3, "B 1.77", 20.81, 31.84], [40.0, 2.11, 26.03, "B 2.26", 16.44, 32.39], [45.7, 2.76, 27.9, "N 2.67", 13.36, 33.59], [51.2, 3.41, 28.81, "N 2.93", 11.12, 34.9], [62.2, 4.71, 29.14, "N 3.72", 13.59, 32.0], [104.6, null, null, null, 15.1, 29.88], [473.3, null, null, null, 13.68]]}}, "the_hardest_collision": {"about": "The step with the greatest force on the projectile, before anything had left. Its potential energy counts from the slab at rest and the projectile far away, and is a single point in each method on r²SCAN's structures.", "fs": 13.9, "depth_Å": -0.82, "nearest_atom": "B", "distance_Å": 1.66, "r²SCAN_force_eV_per_Å": 32.6, "the_projectile's_kinetic_energy_eV": 47.55, "potential_energy_eV": {"r²SCAN": 24.04, "r²SCAN+rVV10": 23.89, "PBEsol": 22.36, "RPBE": 24.02}, "the_methods'_spread": "1.68 eV, which is 2% of the impact's energy"}, "starting_structure": {"about": "36 atoms at and beneath the first contact, relaxed in r²SCAN. All places are in Cartesian Å, with x and y from the aim, and z from the host's top. The line of flight crosses x = y = 0 at z = 0.00.", "cell": [[18.754, -10.828, 0.0], [0.0, 21.655, 0.0], [0.0, 0.0, 14.0]], "r²SCAN_gap_on_these_k-points_eV": 5.44, "atoms": ["N 1.16 0.69 0.00", "B 1.16 -0.76 0.00", "B -0.10 1.41 0.00", "N -0.09 -1.48 0.00", "N -1.35 0.69 0.00", "B -1.34 -0.76 0.00", "B 2.41 1.41 0.00", "N 2.41 -1.48 0.00", "N -0.09 2.85 0.00", "B -0.09 -2.92 0.00", "B -2.60 1.41 0.00", "N -2.60 -1.48 0.00", "N 3.66 0.69 0.00", "N 2.41 2.85 0.00", "B 3.66 -0.76 0.00", "B 1.16 3.58 0.00", "B 2.41 -2.92 0.00", "B -1.34 3.58 0.00", "N 1.16 -3.64 0.00", "N -2.60 2.85 0.00", "N -1.35 -3.64 0.00", "N -3.85 0.69 0.00", "B -2.60 -2.92 0.00", "B -3.85 -0.76 0.00", "B 4.91 1.41 0.00", "B 3.66 3.58 0.00", "N 4.91 -1.48 0.00", "N 1.16 5.02 0.00", "N 3.66 -3.64 0.00", "N -1.34 5.02 0.00", "B 1.16 -5.09 0.00", "B -3.85 3.58 0.00", "B -1.34 -5.09 0.00", "B -5.10 1.41 0.00", "N -3.85 -3.64 0.00", "N -5.10 -1.48 0.00"]}, "run_times": ["r²SCAN relaxation in VASP (150 atoms): 1,069 s on 32 vCPUs (AMD EPYC).", "single points of a free atom or molecule in VASP, in several spin states (r²SCAN) (1 atoms): 32 s on 16 vCPUs (AMD EPYC).", "a leg of a r²SCAN trajectory in VASP, 7 runs (151 atoms): 7,290 to 12,176 s each on 32 vCPUs (AMD EPYC, Intel Xeon).", "single points in VASP (r²SCAN, r²SCAN+rVV10, PBEsol, RPBE), 2 runs (150 to 151 atoms): 277 to 364 s each on 32 vCPUs (Intel Xeon).", "single points of a free atom or molecule in VASP, in several spin states (r²SCAN, r²SCAN+rVV10, PBEsol, RPBE) (1 atoms): 54 s on 16 vCPUs (AMD EPYC).", "r²SCAN single point in VASP, with Bader's charges by critic2 (150 atoms): 297 s on 32 vCPUs (Intel Xeon)."]}